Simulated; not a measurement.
{"formula": "InSnCl3", "space_group": "R-3", "property": "point defect", "of": {"defect": "Cl vacancy"}, "method": {"name": "r²SCAN+rVV10 supercell at one k-point, searched from several starting structures in PBEsol, corrected for its size, and set against HSE06's band edges", "program": "VASP 6.6.1, with our DFT code for the band edges and the permittivity, and pydefect 0.10.1 for the correction", "known_error": "Seven anion vacancies' levels were 0.6 eV from measured ones on average; formation energies were 0.5 eV off for Schottky and Frenkel pairs, nearly all in halides, and a like calculation of neutral oxygen vacancies was 0.8 eV off."}, "notes": ["Charges from +1 to −1 were calculated, in a supercell of 50 atoms whose images lie 10.8 Å apart. There, at one mean-value k-point, away from Γ, VASP relaxed six defect structures with PBEsol, and then, with r²SCAN+rVV10, the best at each charge that the defect held. A relaxation stops, often at its first step in the second functional, once it is predicted to gain under 4 meV more in the first or 8 meV in the second, and that gain is counted. One that runs out of steps may have up to 50 meV left. The size correction (after Kumagai and Oba) uses a static permittivity of 20.", "The remaining notes are on the crystal's structure and ground state.", "The gap of a halide in r²SCAN+rVV10 is typically 25 to 35% too narrow, by our tests."], "caution": "Some of these results are doubtful; see the notes after them.", "values": {"stable_charges": null, "transition_levels": null, "formation_energy_with_fermi_level_at_valence_band_top_eV": null, "formation_energy_with_fermi_level_in_mid_gap_eV": null}, "structure": {"cell": {"a": 8.148, "c": 15.81}, "sites": [["In", "6c", 0, 0, 0.1074], ["Sn", "6c", 0, 0, 0.3553], ["Cl", "18f", 0.001, 0.2497, 0.2528]], "relaxed_in": "r²SCAN+rVV10", "starting_structure": "a calculated one from the Materials Project"}, "ground_state": {"method": "r²SCAN+rVV10", "program": "our DFT code", "energy_above_hull_meV_per_atom": 60, "magnetic_order": "none"}, "notes_on_the_results": {"notes": ["The band edges are HSE06's, by our DFT code, 3.4 eV apart. Aligned by the mean electrostatic potential, HSE06's valence-band top lies 0.25 eV below r²SCAN+rVV10's, and its conduction-band bottom 0.24 eV above r²SCAN+rVV10's, whose gap is 2.87 eV with the supercell's settings. These values leave out spin–orbit coupling, which narrows the ground state's gap by 0.03 eV. Unless it is said below, a deep level stays put while those edges move, so its depth changes by that edge's shift.", "The defect's levels aren't settled, since at a charge of −1 the whole cell rearranged. Started from the same rearrangement, the perfect supercell gains nothing that matters in PBEsol, so the rearrangement is the defect's own, and reaches too far for this cell.", "The study goes on without counting those runs of the defect, so none of the numbers below is settled. That leaves no calculated state at a charge of −1, though one there may be stable. It may lie far lower, so any formation energy below may be far too high, and any charge beyond those that were calculated is a guess. As the Fermi level rises through the gap, the defect's charge goes from +1 to 0. (+1/0) lies 1.97 eV above the valence-band top and 1.39 eV below the conduction-band bottom. A missing state could only deepen the donor level.", "At a charge of +1, its nearest Sn (at first 2.60 Å away) moves about 0.7 Å outwards, and its 2 nearest In (at first 3.07 to 3.15 Å away) move about 0.15 Å outwards. At a charge of 0, with one unpaired electron and 58% of the atoms' spin on one Sn, its nearest Sn (at first 2.60 Å away) moves about 0.4 Å inwards, and its 2 nearest In (at first 3.07 to 3.15 Å away) move about 0.2 Å inwards.", "Formation energy, not settled: 0.92 eV with the Fermi level in mid-gap (−0.76 eV at the valence-band top and 1.21 eV at the conduction-band bottom), under the conditions of growth that favour the defect most, with a chemical potential, counted from the element at 0 K, of −1.89 eV for Cl, in equilibrium with solid InCl₃ (structure by analogy) and solid In₇Cl₉ from the Materials Project. Under the conditions that favour it least, it costs 0.07 eV more. Where the energy is below zero, the defect would form until it had moved the Fermi level. These energies put the crystal 60 meV per atom above its competing phases of other formulas, so it is taken as level with them, which narrows the chemical potentials' range or fixes them.", "At a charge of 0 the defect can capture a hole from the valence-band top, which frees 1.97 eV. Its luminescence isn't settled, since its levels aren't, so these numbers are only for information. The atoms then move, by 16.0 amu^½ Å in mass-weighted distance, and give 1.10 eV to phonons, so the emission peaks at 0.87 eV. Of that relaxation, 0.26 eV is the correction for the cell's size, mostly for the ions' polarisation beyond it. The motion and its forces are only those within the cell. By the forces that set off that motion, the phonons' mean energy is 11 meV, and so the Huang–Rhys factor is 99. That makes the band 0.26 eV wide at half its height in the cold, and 0.57 eV at 300 K. The two states' parabolas cross 0.17 eV up, which is the classical barrier to capture without light. Any error in HSE06's gap passes into these energies.", "At a charge of −1 at least one starting structure didn't settle, or rearranged the whole cell, and is left out.", "These further numbers aren't settled. A state at a charge of −1 isn't counted, since the whole cell rearranged. If it is counted, then by r²SCAN+rVV10's own states, at +1, 0 and −1, (+1/−1) lies 1.40 eV below the conduction-band bottom.", "The remaining notes are on the crystal's structure and ground state.", "The crystal's relaxation moved far from the starting structure.", "The crystal's strongest bonds, judged by their lengths, formed layers before its relaxation, and now form a three-dimensional network.", "Another structure of this formula, one from the Materials Project in space group Fmm2, lies 13 meV per atom below the crystal."]}, "run_times": {"this_property": ["Our DFT code, r²SCAN single point, 2 runs (10 atoms): 9 s (162 k-points) and 14 s (50 k-points) on 4 vCPUs.", "Our DFT code, r²SCAN single point with band energies, 4 runs (10 atoms): from 7 s (50 k-points, bands at 15 k-points) to 30 s (50 k-points, bands at 54 k-points) on 4 vCPUs, summing to 76 s.", "Our DFT code, HSE06 single point with band energies (10 atoms, 50 k-points, bands at 3 k-points): 80 s on 16 vCPUs (Intel Xeon).", "Our DFT code, r²SCAN DFPT Γ-point phonons, permittivity and Born charges with their ground state (10 atoms, 4×4×4 k-mesh, further k-points of its own for the field's response): 19 s on 16 vCPUs (AMD EPYC).", "pydefect, finite-size charge corrections, 8 runs: 2 s each on 4 vCPUs (Intel Xeon), summing to 16 s.", "Its runs, timed or not, include those on the perfect crystal, and any on an element, but not those behind its hull of competing phases."]}}